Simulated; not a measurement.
{"formula": "CsPtSn2", "space_group": "Cmcm", "property": "band gap", "method": {"name": "HSE06, without phonons or spin–orbit coupling", "program": "dft", "known_error": "In our tests HSE06 closed several narrow gaps, of up to 0.3 eV, and an optical one of 0.75 eV. A zero can also be false where the real crystal has a lower symmetry."}, "values": {"band_gap_eV": 0.0, "band_gap_with_spin_orbit_eV": null}, "structure": {"cell": {"a": 4.394, "b": 14.678, "c": 7.796}, "sites": [["Cs", "4c", 0, 0.0374, 0.25], ["Pt", "4c", 0, 0.7723, 0.25], ["Sn", "8f", 0, 0.3214, 0.0527]], "relaxed_in": "r²SCAN", "starting_structure": "a calculated one from the Alexandria database"}, "ground_state": {"method": "r²SCAN", "program": "dft", "energy_above_hull_meV_per_atom": 30, "band_gap_eV": 0.0, "band_gap_with_spin_orbit_eV": 0.0, "magnetic_order": "none"}, "notes_on_the_results": {"notes": ["HSE06 with spin–orbit coupling wasn't run, since so plain a metal would have no gap with it either."]}, "run_times": {"this_property": ["HSE06 single point with band energies (8 atoms, 72 k-points, bands at 9 k-points): 17 s on 16 vCPUs (AMD EPYC)."]}}